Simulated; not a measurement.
{"formula": "AgScS2", "space_group": "P-3m1", "property": "dielectric response", "method": {"name": "r²SCAN perturbation theory, at 0 K", "program": "dft"}, "notes": ["In our tests on crystals that have gaps under 1.5 eV and no Pb or Bi, the electronic permittivity was up to 40% off.", "The indices and the reflectance, at normal incidence, hold well below the gap and above the vibrations, and the polarisability is by Clausius and Mossotti's relation. A single permittivity is a mean over directions, and the single index and the reflectance follow from the mean electronic permittivity. The principal indices are listed lowest first, and the birefringence is their spread.", "Tensors have x along a and y in the plane of a and b, and a Born tensor is that of the atom at its site's listed position, with a row for each direction of the field.", "The listed frequencies are harmonic, at Γ and transverse, with each degenerate set given once. Stability away from Γ wasn't calculated.", "The remaining notes are on the crystal's structure and ground state.", "r²SCAN puts Cu's and Ag's filled d levels too high, so such a compound's gap is typically 0.6 to 1.1 eV too narrow, and can close."], "values": {"static_permittivity": 25.3, "electronic_permittivity": 8.91, "ionic_permittivity": 16.4, "refractive_index": 2.99, "principal_refractive_indices": [2.972, 2.972, 3.012], "birefringence": 0.04, "reflectance_below_the_gap": 0.248, "electronic_polarisability_Å3_per_formula_unit": 13.3, "static_permittivity_tensor": [[30.2, 0, 0], [0, 30.2, 0], [0, 0, 15.3]], "electronic_permittivity_tensor": [[8.83, 0, 0], [0, 8.83, 0], [0, 0, 9.07]], "born_charges_e": [{"site": "Ag", "mean": 1.45, "tensor": [[1.45, 0, 0], [0, 1.45, 0], [0, 0, 1.44]]}, {"site": "Sc", "mean": 4.0, "tensor": [[4.38, 0, 0], [0, 4.38, 0], [0, 0, 3.24]]}, {"site": "S", "mean": -2.72, "tensor": [[-2.91, 0, 0], [0, -2.91, 0], [0, 0, -2.34]]}], "infrared_active_frequencies_cm-1": [40, 124, 219, 321], "permittivity_that_each_adds": [5.77, 1.02, 8.49, 1.07], "other_optical_frequencies_cm-1": [213, 297], "highest_polar_longitudinal_frequency_cm-1": 376}, "structure": {"cell": {"a": 3.718, "c": 6.434}, "sites": [["Ag", "1a", 0, 0, 0], ["Sc", "1b", 0, 0, 0.5], ["S", "2d", "1/3", "2/3", 0.2739]], "relaxed_in": "r²SCAN", "starting_structure": "a calculated one from the Open Quantum Materials Database"}, "ground_state": {"method": "r²SCAN", "program": "dft", "energy_above_hull_meV_per_atom": 0, "magnetic_order": "none"}, "notes_on_the_results": {"notes": ["Of the 16.4 that the ions add to the mean permittivity, 8.49 comes from the vibration at 219 cm⁻¹ (kinetic energy 55% Sc and 45% S) and 5.77 from that at 40 cm⁻¹ (50% Ag, 26% S and 24% Sc). The polar vibrations' mean frequency, weighted by what each adds and taken over inverse squares, is 65 cm⁻¹.", "The lowest optical vibration's kinetic energy is 50% Ag, 26% S and 24% Sc, and the highest one's 66% Sc and 34% S.", "The structure's symmetry forbids piezoelectricity."], "on_the_method": {"known_error": "In our tests against measurements, in r²SCAN, electronic permittivities over 5, in transition metals' compounds, were typically 16% too high (12 crystals), and static ones from 20 to 40 were 16% off (20, mostly measured at room temperature)."}}, "run_times": {"this_property": ["r²SCAN DFPT Γ-point phonons, permittivity and Born charges with their ground state (4 atoms, 243 k-points, further k-points of its own for the field's response): 41 s on 4 vCPUs (AMD EPYC).", "r²SCAN DFPT Γ-point phonons with their ground state (4 atoms, 972 k-points): 13 s on 16 vCPUs (AMD EPYC).", "Together these used 6.2 vCPU-minutes."]}}